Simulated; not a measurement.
{"formula": "Fr4AgBr3", "space_group": "Cmmm", "property": "spin–orbit splittings at the band edges", "method": {"name": "r²SCAN with spin–orbit coupling", "program": "dft", "known_error": "In our tests on 11 semiconductors with no atom heavier than tellurium, r²SCAN's split-off energies were typically 5% under the measured ones (in Carrier and Wei, arXiv:cond-mat/0403409), while its gaps are usually too narrow, and its spin splittings have had only one test against measurement (Sakano et al., arXiv:1205.3005)."}, "notes": ["The bands, and so the gap, were made self-consistent with spin–orbit coupling, with no atom moved.", "The crystal has an inversion, which with time reversal keeps every level twofold, so no band's spins are split.", "Coordinates of k are in the reciprocal axes of the conventional cell.", "The remaining notes are on the crystal's structure and ground state.", "Nearly all the compounds of Fr from which the hull is built are copies of like elements' compounds, so a missing competing phase is likelier than usual.", "r²SCAN+rVV10 puts Cu's and Ag's filled d levels too high, so such a compound's gap is typically 1 to 2 eV too narrow, and can close."], "structure": {"cell": {"a": 10.51, "b": 14.806, "c": 5.223}, "sites": [["Fr", "4g", 0.2449, 0, 0], ["Fr", "4j", 0, 0.2482, 0.5], ["Ag", "2c", 0.5, 0, 0.5], ["Br", "2d", 0, 0, 0.5], ["Br", "4e", 0.25, 0.25, 0]], "relaxed_in": "r²SCAN+rVV10", "starting_structure": "a guess, made by putting other elements into another crystal's structure, with its cell estimated from like compounds, by learned potentials and a fit to DFT's volumes"}, "values": {"r²SCAN_gap_without_the_coupling_eV": 2.15, "r²SCAN_gap_with_the_coupling_eV": 2.13, "valence_top_at": "zone-boundary point k = (0.5, 0.5, 0.5)", "conduction_bottom_at": "zone-boundary point k = (0.5, 0.5, 0)", "valence_spin_splitting_meV": 0, "valence_spin_splitting_coefficient_α_eV_Å": 0, "conduction_spin_splitting_meV": 0, "conduction_spin_splitting_coefficient_α_eV_Å": 0}, "ground_state": {"method": "r²SCAN+rVV10", "program": "dft", "energy_above_hull_meV_per_atom": 115, "magnetic_order": "none"}, "notes_on_the_results": {"notes": ["Without the coupling, neither edge is a threefold level that lies clear of the other bands, so no split-off energy is given."]}, "run_times": {"this_property": ["r²SCAN single point, 2 runs (8 atoms): 18 s (32 k-points) and 25 s (96 k-points) on 4 vCPUs (Intel Xeon).", "r²SCAN single point with band energies, 3 runs (8 atoms, 32 k-points): from 19 s (bands at 11 k-points) to 50 s (bands at 44 k-points) on 4 vCPUs (Intel Xeon), summing to 1.9 min.", "r²SCAN+SOC single point with band energies (8 atoms, 32 k-points, with a search for the band edges over many further k-points): 7.8 min on 16 vCPUs (Intel Xeon).", "Together these used 2.3 vCPU-hours."]}}